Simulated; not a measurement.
{"formula": "Ba4BiPBr2", "space_group": "P2/m", "property": "refractive index and optical absorption", "method": {"name": "r²SCAN with spin–orbit coupling, by independent particles, with the shift that would give HSE06's gap without the coupling, and without excitons, local fields or phonons", "program": "dft", "known_error": "In our tests it missed 15 measured gaps of compounds of Tl, Pb or Bi by 0.4 eV on average, mostly too low, and eight refractive indices were 4% too high."}, "notes": ["Each transition is smeared by 0.1 eV, which limits how well an onset is placed.", "The remaining notes are on the crystal's structure and ground state.", "The ground state's two gaps alone don't show whether spin–orbit coupling has inverted the bands.", "Without spin–orbit coupling, the gap in r²SCAN+rVV10 of a compound of Pb, Bi or Po can be far wider than the real one, as it is in PbTe and Bi₂Te₃.", "With spin–orbit coupling a gap in r²SCAN+rVV10 is usually too narrow, unless the bands are inverted, so it needn't be nearer the real one than the gap without."], "values": {"refractive_index_at_long_wavelengths": 2.52, "electronic_permittivity": 6.37, "refractive_index_at_589_nm": 2.71, "refractive_index_at_589_nm_by_polarisation": {"along b": 2.58, "at 9° from c": 2.77, "nearly perpendicular to the bc plane": 2.78}, "birefringence_at_long_wavelengths": 0.079, "birefringence_at_589_nm": 0.204, "abbe_number": null, "onset_of_direct_absorption_at_1_per_μm_eV": 1.09, "onset_above_band_gap_eV": 0.15, "onset_of_direct_absorption_at_10_per_μm_eV": 2.01, "direct_absorption_at_589_nm_per_μm": 12, "efficiency_of_an_ideal_solar_cell_0.5_μm_thick_by_direct_absorption_percent": 27.3}, "structure": {"cell": {"a": 8.249, "b": 4.857, "c": 8.448, "beta": 110.02}, "sites": [["Ba", "2m", 0.223, 0, 0.7282], ["Ba", "2n", 0.2291, 0.5, 0.2596], ["Bi", "1a", 0, 0, 0], ["P", "1f", 0, 0.5, 0.5], ["Br", "1e", 0.5, 0.5, 0], ["Br", "1g", 0.5, 0, 0.5]], "relaxed_in": "r²SCAN+rVV10", "starting_structure": "a calculated one from the Alexandria database"}, "ground_state": {"method": "r²SCAN+rVV10", "program": "dft", "energy_above_hull_meV_per_atom": 47, "magnetic_order": "none"}, "notes_on_the_results": {"notes": ["Every transition is moved up by 0.30 eV, which without the coupling would make the least direct gap 1.22 eV, as in HSE06. The coupling narrows r²SCAN's least direct gap by 0.28 eV, to 0.65 eV, which the shift makes 0.94 eV. It narrows r²SCAN's band gap by 0.28 eV, and the same change turns the 1.22 eV in HSE06 into 0.94 eV.", "Some polarisation reaches 1 per μm at 0.96 eV, and at 1.29 eV all of them do, a spread of 0.33 eV. The first polarisation lies along b and the last at 31° from a, 90° apart.", "Up to 8 eV, the mean ε₂, smoothed by 0.1 eV, has peaks of 5.4 at 4.8 eV and 5.5 at 5.4 eV.", "Light of 589 nm lies above the direct gap, so the index there is the real part of a complex one, which we haven't tested and which can change fast with the wavelength. The mean index doesn't rise from 656 nm to 486, where it is 2.75 and 2.61, so it has no Abbe number.", "Sunlight (AM1.5G) offers 51.4 mA/cm² above the band gap of 0.94 eV, of which a film 500 nm thick on a mirror, with no reflection at its front, absorbs 45.5. With only the radiative loss of a perfect absorber with that gap, a film's efficiency would be 27.3%.", "Without the coupling, by the same functional and shift, absorption would reach 1 per μm at 1.37 eV, which is 0.15 eV above its band gap of 1.22 eV; the spread between polarisations would be 0.41 eV; at 589 nm the absorption would be 9.8 per μm and the index 2.77; a film's efficiency would be 29.1%."]}, "run_times": {"this_property": ["r²SCAN single point, 2 runs (8 atoms): 10 s (32 k-points) and 20 s (120 k-points) on 4 vCPUs (Intel Xeon).", "r²SCAN single point with band energies (8 atoms, 80 k-points, bands at 146 k-points): 19 s on 16 vCPUs (Intel Xeon).", "r²SCAN single point with band energies (8 atoms, 80 k-points, bands at 17 k-points): 15 s on 4 vCPUs (Intel Xeon).", "HSE06 single point with band energies (8 atoms, 54 k-points, bands at 6 k-points): 34 s on 16 vCPUs (Intel Xeon).", "r²SCAN+SOC single point with band energies (8 atoms, 54 k-points, with a search for the band edges over many further k-points): 14 s on 16 vCPUs (Intel Xeon).", "r²SCAN+SOC ground state and band symmetries (8 atoms, 96 k-points): 31 s on 16 vCPUs (AMD EPYC).", "r²SCAN+SOC single point with independent-particle optics (8 atoms, 128 k-points, 1,024-point k-mesh for the optics, 222 bands): 5.5 min on 16 vCPUs (Intel Xeon).", "r²SCAN single point with independent-particle optics (8 atoms, 128 k-points, 1,024-point k-mesh for the optics, 111 bands): 48 s on 16 vCPUs (Intel Xeon).", "r²SCAN single point with independent-particle optics (8 atoms, 120 k-points, 60-point k-mesh for the optics, 111 bands, k·p interpolation between the k-points): 56 s on 4 vCPUs (Intel Xeon).", "Together these used 2.2 vCPU-hours."]}}